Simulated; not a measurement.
{"formula": "Ba6AsS4", "space_group": "Cmcm", "property": "band gap", "method": {"name": "HSE06, without phonons or spin–orbit coupling", "program": "dft", "known_error": "In our tests HSE06 left no gap in two magnets that are measured to have one of about 1 eV or more."}, "notes": ["The calculation keeps the crystal's symmetry, so it could miss a gap that needs orbitals or charges to order, or atoms to pair.", "The remaining notes are on the crystal's structure and ground state.", "r²SCAN+rVV10 can give a metal moments that are too large, or that the real one lacks, and can choose the wrong order."], "caution": "The crystal's structure or ground state is in some doubt; see the notes after the results.", "values": {"band_gap_eV": 0.0}, "structure": {"cell": {"a": 4.554, "b": 14.806, "c": 22.777}, "sites": [["Ba", "4a", 0, 0, 0], ["Ba", "4c", 0, 0.1796, 0.25], ["Ba", "8f", 0, 0.2743, 0.585], ["Ba", "8f", 0, 0.4519, 0.1664], ["As", "4c", 0, 0.8421, 0.25], ["S", "8f", 0, 0.0918, 0.1243], ["S", "8f", 0, 0.3618, 0.0419]], "relaxed_in": "r²SCAN+rVV10", "starting_structure": "a calculated one from the Alexandria database"}, "ground_state": {"method": "r²SCAN+rVV10", "program": "dft", "energy_above_hull_meV_per_atom": 37, "band_gap_eV": 0.0, "magnetic_order": "ferromagnetic", "kind_of_order_is_decided_in_this_method": false}, "notes_on_the_results": {"notes": ["The bands touch, cross or nearly do, so any gap is under 0.05 eV.", "The band edges aren't followed once the gap has closed, so how far the bands overlap or have crossed is unknown.", "It isn't counted as a half-metal in HSE06: the minority spin has a gap of 1.45 eV, but the Fermi level lies at or beyond its upper edge.", "The remaining notes are on the crystal's structure and ground state.", "The magnetic order is undecided, since a rougher run with opposed spins, which are slight within the atomic spheres, ended near or below parallel spins and wasn't followed up.", "The ground state's bands, in r²SCAN+rVV10, touch or overlap only slightly, and that functional can close a real gap."]}, "run_times": {"this_property": ["HSE06 single point with band energies (22 atoms, 15 k-points, bands at 9 k-points, spin-polarised): 63 s on 32 vCPUs (AMD EPYC)."]}}